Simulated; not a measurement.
{"formula": "CsSrPuBr6", "space_group": "P-31c", "property": "effective masses", "method": {"name": "r²SCAN+rVV10 without spin–orbit coupling or phonons, as the bare bands' conductivity masses, averaged over each edge's carriers at 300 K", "program": "The DFT code and BoltzTraP2 26.3.1"}, "notes": ["A carrier's mass is the harmonic mean over directions.", "The distance to the next band is the least at one k-point, among the states within 0.1 eV of the edge.", "The masses are averaged over magnetic domains.", "A density-of-states mass is that of one band with both spins which would hold as many carriers.", "The moments are held in their order, which a real crystal may have lost at 300 K. Another order, even of nearly the same energy, can halve or double a heavy mass.", "Values are capped at 50 mₑ. A heavier mass is only rough, and the interpolation's noise can make it far too light.", "In reality an actinide's 5f bands are much changed by spin–orbit coupling and by correlation, which are left out, so the figures for any edge that is made of them are only a rough guide.", "The remaining notes are on the crystal's structure and ground state.", "A partly filled 5f shell has several states in r²SCAN, and a calculation can end in one that is up to 0.1 eV per atom above the lowest, with another gap and another ranking of the magnetic orders.", "r²SCAN puts the filled 5f levels of plutonium too high and the empty ones too low, so the real gap may be much wider than r²SCAN's, as it was by 1.5 to 2 eV in our tests of three dioxides.", "With spin–orbit coupling a gap in r²SCAN+rVV10 is usually too narrow, so it needn't be nearer the real one than the gap without.", "r²SCAN+rVV10 can choose the wrong magnetic order, or give one to a crystal that really has none."], "caution": "Some of these results are doubtful; see the notes after them.", "structure": {"cell": {"a": 7.795, "c": 14.462}, "sites": [["Cs", "2b", 0, 0, 0], ["Sr", "2c", "1/3", "2/3", 0.25], ["Pu", "2d", "2/3", "1/3", 0.25], ["Br", "12i", 0.0149, 0.3913, 0.6331]], "relaxed_in": "r²SCAN+rVV10", "starting_structure": "a calculated one from the Alexandria database"}, "values": {"electron_mass_mₑ": "over 50", "electron_masses_by_direction_mₑ": {"in the ab plane": "over 50", "along c": "over 50"}, "electron_density_of_states_mass_mₑ": 15, "effective_density_of_conduction_states_at_300_K_per_cm3": 1.5e+21, "conduction_bottom_at": "M", "distance_to_the_next_conduction_band_of_its_spin_eV": 0.0, "distance_to_the_conduction_bottom_of_the_other_spin_eV": 1.68, "hole_mass_mₑ": "over 50", "hole_masses_by_direction_mₑ": {"in the ab plane": "over 50", "along c": "over 50"}, "hole_density_of_states_mass_mₑ": 21, "effective_density_of_valence_states_at_300_K_per_cm3": 2.5e+21, "valence_top_at": "Γ", "distance_to_the_next_valence_band_of_its_spin_eV": 0.0, "distance_to_the_valence_top_of_the_other_spin_eV": 1.88}, "ground_state": {"method": "r²SCAN+rVV10", "program": "dft", "energy_above_hull_meV_per_atom": 65, "magnetic_order": "ferromagnetic", "kind_of_order_is_decided_in_this_method": false}, "notes_on_the_results": {"notes": ["Electrons, whose edge lies at M: 79 mₑ in the ab plane and 380 along c, with a harmonic mean of 110. Their density-of-states mass, that of one band with both spins which would hold as many carriers as all their valleys do, is 15.0 mₑ. At the edge's own wavevector, the next band of its spin lies 0.01 eV higher. Among the states within 0.1 eV of the edge, that vertical distance falls to zero. The other spin's edge lies about 1.68 eV higher.", "The valence band comes within 0.02 eV of its top at M too.", "Holes, whose edge lies at Γ: 32000 mₑ in the ab plane and 24000 along c, with a harmonic mean of 29000. Their band comes within 0.02 eV of that edge at M, where the gap counts as direct. Their density-of-states mass, that of one band with both spins which would hold as many carriers as all their valleys do, is 21.4 mₑ. Two bands of one spin meet at the edge, to within 5 meV. The other spin's edge lies about 1.88 eV lower.", "HSE06 puts a band edge in another valley, so the masses may differ from these.", "The gap of these bands, 1.10 eV, is well under HSE06's, 3.56, so their edges may be other states than the real ones, or have other shapes.", "The interpolation failed our checks on a uniform k-mesh of 75 points, so these masses are from one of 240, with any finer points near the band edges.", "A check of the slopes at some points suggests that the interpolation makes the electrons about 11% too heavy.", "A check of the slopes at some points suggests that the interpolation makes the holes about 13% too heavy.", "The remaining notes are on the crystal's structure and ground state.", "The ground state's moments on plutonium are the spins alone, without the orbital moments that spin–orbit coupling brings. The real moments on plutonium, and their order, may be quite different, or they may vanish.", "The magnetic order is undecided, since the lowest states are too close to rank with confidence.", "A distortion to a lower symmetry strains the crystal by up to 0.6% and shifts atoms by up to 0.04 Å, which is averaged out in the structure that is given."], "on_the_method": {"known_error": "We have no test on magnets or on bands as narrow as its electrons' and holes', whose masses depend strongly on the functional, and whose real carriers often hop as small polarons."}}, "run_times": {"this_property": ["r²SCAN+rVV10 single point with band energies, 8 runs (18 atoms, 60 k-points, spin-polarised): from 70 s (bands at 24 k-points) to 7.7 min (bands at 320 k-points) on 16 vCPUs, summing to 32 min.", "BoltzTraP2, band interpolation and Boltzmann transport, 2 runs (18 atoms, 10 bands): 2 s (24 irreducible k-points) and 2 s (83 irreducible k-points) on 4 vCPUs (AMD EPYC).", "Together these used 8.4 vCPU-hours."]}}